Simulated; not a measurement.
{"material": "amorphous Ta₅₇Zr₄₃ oxide", "nominal_atomic_percent": {"O": 69.56, "Ta": 17.35, "Zr": 13.09}, "how_its_cells_were_made": "The learned potential PET-MAD-S 1.6 cooled 6 melts of about 101 atoms (starting temperature 4000 to 4500 K) at 89 to 98 K/ps, with its pressure corrected to DFT's, to 45% of their starting temperature, and then to 300 K in a few ps. VASP, in r²SCAN+rVV10 without spin, then relaxed each glass's atoms and volume at 0 K. Springs kept the hot anions from pairing. So fast a quench leaves more disorder than a real glass has, and the composition may really crystallise or unmix.", "cell": "Number 4 of 6. One cell's values scatter about the glass's.", "atoms_in_the_cell": {"O": 71, "Ta": 18, "Zr": 13}, "structure": {"method": "A learned potential's quench, last relaxed in r²SCAN+rVV10 by our DFT code.", "cubic_cell_side_angstrom": 11.043, "positions_angstrom": {"O": [[3.87, 5.21, 1.25], [7.84, 10.45, 6.17], [4.42, 9.09, 11.0], [9.8, 10.06, 9.9], [1.93, 7.91, 5.92], [10.7, 1.33, 10.48], [8.92, 9.16, 4.12], [5.13, 10.46, 6.2], [0.07, 6.13, 0.3], [1.28, 9.23, 9.38], [3.91, 1.43, 2.4], [3.43, 8.02, 3.87], [2.61, 2.33, 4.3], [7.81, 2.34, 2.86], [0.07, 3.85, 9.8], [6.03, 10.33, 2.86], [2.31, 7.74, 0.65], [2.23, 3.02, 8.94], [8.38, 8.21, 7.67], [11.01, 6.82, 8.13], [4.79, 2.37, 9.59], [1.47, 4.12, 1.64], [7.52, 5.86, 1.09], [5.46, 3.47, 2.52], [4.61, 4.81, 8.57], [6.63, 5.41, 3.57], [5.63, 1.72, 4.6], [7.2, 8.84, 0.37], [7.24, 5.7, 7.19], [2.41, 4.39, 6.54], [0.64, 5.55, 4.93], [9.34, 2.13, 8.17], [0.69, 10.0, 1.23], [9.43, 0.35, 2.21], [8.61, 4.54, 9.35], [10.41, 4.54, 7.18], [6.62, 10.17, 9.17], [8.86, 7.09, 9.91], [3.15, 10.05, 2.34], [9.52, 8.55, 1.46], [4.37, 0.07, 9.06], [0.57, 8.54, 3.34], [4.24, 6.71, 6.02], [0.05, 1.5, 6.09], [5.84, 4.43, 0.06], [9.23, 6.92, 5.62], [8.5, 4.38, 5.27], [7.67, 1.94, 10.35], [5.37, 4.11, 5.93], [5.85, 0.38, 0.53], [5.6, 7.42, 8.45], [3.83, 1.94, 6.94], [7.9, 2.03, 5.61], [9.75, 3.21, 0.91], [3.33, 8.96, 7.65], [0.25, 10.98, 4.03], [3.57, 4.66, 4.11], [6.5, 1.42, 7.83], [0.84, 1.69, 2.01], [10.25, 3.26, 3.96], [3.24, 2.83, 0.42], [2.44, 5.12, 10.23], [0.06, 9.44, 6.81], [9.67, 5.99, 2.81], [5.43, 7.41, 1.94], [1.95, 6.43, 2.75], [2.56, 10.55, 5.07], [2.38, 6.54, 8.22], [2.04, 0.75, 10.31], [1.81, 0.33, 7.6], [6.32, 8.2, 5.5]], "Ta": [[4.22, 4.11, 10.35], [6.48, 0.73, 6.14], [1.81, 5.88, 0.85], [3.0, 1.32, 8.59], [8.05, 8.58, 5.78], [1.39, 8.08, 7.79], [9.89, 5.5, 4.53], [5.89, 5.49, 1.85], [5.41, 5.91, 7.31], [2.18, 8.44, 2.4], [10.13, 9.71, 2.81], [0.5, 10.56, 10.5], [3.61, 3.3, 5.67], [9.8, 2.23, 2.47], [9.3, 2.9, 9.85], [6.15, 1.02, 9.74], [0.85, 10.86, 5.95], [5.7, 9.18, 1.34]], "Zr": [[9.64, 2.8, 6.3], [1.24, 4.87, 8.3], [4.74, 9.12, 9.08], [3.31, 3.42, 2.46], [8.26, 8.98, 9.58], [9.29, 6.69, 0.88], [1.18, 2.66, 0.04], [9.04, 6.09, 8.05], [6.82, 3.57, 4.42], [2.49, 6.27, 4.76], [4.01, 8.87, 5.68], [5.92, 1.25, 2.41], [2.18, 0.56, 3.18]]}}, "density": {"method": "The volume that VASP's r²SCAN+rVV10 gave after the learned potential's quench.", "known_error": "It was 4% from the measured density (root mean square) in 45 oxide glasses and dense films.", "g_per_cm3": 6.88}, "thermal_conductivity": {"method": "Calculated by the harmonic theory of Allen and Feldman, in r²SCAN+rVV10 without spin, by our plane-wave PAW DFT code. That relaxed the cell's atoms again at its volume, to 0.003 eV/Å, and found its force constants by perturbation theory, at 500 eV and Γ. They were interpolated to 4×4×4 wavevectors, with the long-ranged forces of the Born charges. A mode's diffusivity sums its couplings to the others by the heat flux, and we gave that sum's delta function a Gaussian's standard deviation of 1.1 meV, which is four spacings of the lower half of the modes. The modes have Bose–Einstein statistics, and the structure is frozen at every temperature. Anharmonicity, the long free paths of sound waves, any electrons' heat and a film's interfaces are left out.", "known_error": "It usually reads low, and it failed its check on films. For about 55 bulk oxide glasses at room temperature, it gave a median 0.8 of the measured value, and 0.65 to 1.1 for eight in ten. About a quarter of those were measured as diffusivities, which we multiplied by our own heat capacities. For 19 oxide and nitride films the median was 0.8 too, but that range was 0.5 to 1.6, and it predicted the changes between one laboratory's films no better than assuming none. In–Zn and In–Ga–Zn oxides read 0.45 to 0.75, and no oxide of Hf or Zr could be checked. Other temperatures are nearly unchecked, and the cold values can be much lower still, as Si₃N₄'s was at 100 K.", "cautions": ["Some of these results are doubtful; see the notes after them."], "at_300_k_w_per_m_k": 0.849, "along_x_y_and_z_at_300_k_w_per_m_k": [0.811, 0.898, 0.839], "by_temperature_w_per_m_k": {"100 K": 0.442, "150 K": 0.601, "200 K": 0.712, "250 K": 0.792, "300 K": 0.849, "400 K": 0.923, "500 K": 0.966, "600 K": 0.992}, "notes_on_the_results": {"cautions": ["In this cell, some interpolated modes away from Γ are imaginary, and are left out."]}}, "dielectric_response": {"method": "Perturbation theory in r²SCAN+rVV10 by our DFT code, on a shifted 2×2×2 mesh, with the ions' part from the harmonic modes at Γ. One soft mode can dominate that part in a cell.", "known_error": "These weren't themselves checked against measurements. In 356 oxide cells both constants were a median 2% above those of a method in VASP, whose static constant erred by about 25% against measured oxides. That one was 1.6 to 1.8 times too high for five of nine films with much La or Zr, and only 0.4 to 0.6 of the four highest measured constants, those of Nb₂O₅, SrTa₂O₆, LaLuO₃ and a bismuth borate.", "electronic_dielectric_constant": 4.49, "static_dielectric_constant": 21.8, "mean_born_charges_e": {"O": -2.54, "Ta": 6.08, "Zr": 5.46}}, "run_times": ["r²SCAN+rVV10 relaxation, perturbation theory with a field and Allen–Feldman sums in our DFT code (102 atoms): 629 s on 16 vCPUs (AMD EPYC)."]}